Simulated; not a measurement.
{"formula": "Hg2(CN2)Cl2", "space_group": "P2_1/c", "property": "band gap", "method": {"name": "HSE06, without phonons or spin–orbit coupling, but for the values that name the coupling", "program": "dft", "known_error": "In our tests on 150 semiconductors to which it gave 1 to 4 eV, HSE06 missed the measured gap by 0.3 eV on average, and was up to about 1 eV too narrow in ionic ones."}, "notes": ["The change that spin–orbit coupling makes to the gap is from HSE06 made self-consistent with it."], "values": {"band_gap_eV": 3.08, "gap_type": "direct", "valence_top_at": "Γ", "conduction_bottom_at": "Γ", "least_direct_gap_eV": 3.08, "band_gap_with_spin_orbit_eV": 3.08, "least_direct_gap_with_spin_orbit_eV": 3.08}, "structure": {"cell": {"a": 8.134, "b": 9.073, "c": 8.064, "beta": 106.48}, "sites": [["Hg", "2a", 0, 0, 0], ["Hg", "2c", 0, 0, 0.5], ["Hg", "4e", 0.3856, 0.182, 0.2661], ["C", "4e", 0.3672, 0.5875, 0.5813], ["N", "4e", 0.2663, 0.0096, 0.1031], ["N", "4e", 0.4698, 0.6723, 0.5543], ["Cl", "4e", 0.0146, 0.2486, 0.2463], ["Cl", "4e", 0.3022, 0.0176, 0.5692]], "relaxed_in": "r²SCAN", "starting_structure": "a measured one from the Crystallography Open Database"}, "ground_state": {"method": "r²SCAN", "program": "dft", "energy_above_hull_meV_per_atom": 296, "band_gap_eV": 2.24, "band_gap_with_spin_orbit_eV": 2.24, "magnetic_order": "none"}, "run_times": {"this_property": ["HSE06 single point with band energies (28 atoms, 20 k-points, bands at 6 k-points): 45 s on 32 vCPUs (Intel Xeon).", "HSE06 single point (28 atoms, 8 k-points): 31 s on 16 vCPUs (Intel Xeon).", "HSE06+SOC single point (28 atoms, 8 k-points): 2.7 min on 32 vCPUs (Intel Xeon).", "Together these used 2.0 vCPU-hours."]}}